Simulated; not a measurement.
{"formula": "Cu3MgCr4O12", "space_group": "Im-3", "property": "orbital make-up of the electronic states", "method": {"name": "r²SCAN+U (U = 3 eV on Cu and 1 eV on Cr), with Löwdin's projections of the states", "program": "our DFT code", "known_error": "In our tests on eleven compounds of Cr to Ni, VASP's U, which acts on other orbitals than our DFT code's, gave the d states 1 to 9 points more of the valence edge, in one made the lowest empty state another band's, and moved the d states' centre up by up to 0.4 eV and the anion's p down by up to 0.6 in the five where those were compared, while another choice of orbitals often changes a share by 10 to 60% of itself."}, "notes": ["Our DFT code projects the states on free atoms' orbitals, made orthogonal by Löwdin's method, and our own script averages over energy, so counts and shares are approximate.", "A shell's centre is the mean energy of the middle 80% of its filled states, over all its element's atoms, and its marks are the means around their 10% and 90% points. Its count includes its share of the bonds, so a formally empty shell has one too.", "What a shell has below the lowest energy that is counted, as in the 2s bands of N, O and F, is left out, so its count can be short.", "Energies are from the Fermi level, and states are counted down to −12 eV. A shell may have gaps between its marks, so its centre is a mean and needn't be a level. Weight in a distant band can pull a mark far out, and the centre too.", "The U lowers the filled states of the shell that it acts on and raises the empty ones, so these figures depend on its size.", "Densities of states are of both spins, and are converged to about 5%, except beside narrow peaks and in dips. Those at the Fermi level are averaged over about 0.1 eV, so beside a steep edge they take in its tail.", "The rest of the states lies in shells that aren't named, such as most elements' outer s, or in no orbital, as between the atoms. Most metals' empty p shells aren't projected on, so their neighbours' counts and shares take in part of that weight.", "The remaining notes are on the crystal's structure and ground state.", "r²SCAN+U can choose the wrong magnetic order, or give one to a crystal that really has none."], "caution": "The crystal's structure or ground state is in some doubt; see the notes after the results.", "structure": {"cell": {"a": 7.202}, "sites": [["Cu", "6b", 0, 0.5, 0.5], ["Mg", "2a", 0, 0, 0], ["Cr", "8c", 0.25, 0.25, 0.25], ["O", "24g", 0, 0.1727, 0.3059]], "relaxed_in": "r²SCAN+U (U = 3 eV on Cu and 1 eV on Cr)", "starting_structure": "a calculated one from the Alexandria database"}, "values": {"filled_shells": {"Cu 3d": {"electrons_per_atom": 9.1, "centre_eV": -4.14, "lower_mark_eV": -6.1, "upper_mark_eV": -2.2}, "Cr 3d": {"electrons_per_atom": 4.0, "centre_eV": -2.84, "lower_mark_eV": -6.1, "upper_mark_eV": -0.3}, "O 2p": {"electrons_per_atom": 5.0, "centre_eV": -3.8, "lower_mark_eV": -6.3, "upper_mark_eV": -1.3}}, "states_at_the_fermi_level_per_eV_per_atom": 0.51, "mean_states_per_eV_per_atom_in_ranges_from_the_fermi_level": {"−1.5 to 0 eV": 0.48, "−0.3 to 0 eV": 0.48, "0 to 0.3 eV": 0.18, "0 to 1.5 eV": 0.24}, "shares_at_the_fermi_level_percent": {"Cr 3d": 49, "O 2p": 45, "Cu 3d": 3, "the rest": 4}, "states_at_the_fermi_level_per_eV_per_atom_of_its_element": {"Cu 3d": 0.088, "Cr 3d": 1.25, "O 2p": 0.38}}, "ground_state": {"method": "r²SCAN+U", "program": "our DFT code", "energy_above_hull_meV_per_atom": 109, "magnetic_order": "antiferromagnetic"}, "notes_on_the_results": {"notes": ["Within 1.5 eV of the Fermi level the density of states, per eV and atom and averaged over about 0.1 eV, is highest (0.97) at +0.90 eV. It stays above half of that from +0.78 to +1.03 eV. Within 1.5 eV of the Fermi level it is lowest (0.000) at the upper end of that range.", "The remaining notes are on the crystal's structure and ground state.", "The electrons with a U may settle in several states, and this is the lowest that a search found in this cell.", "The ground state's Fermi level lies about 0.2 eV below a gap of about 0.5 eV, with 2 holes between them for every 40 atoms.", "The crystal comes out as a metal with its U, which suits insulators: a U favours moments, and an order of charges or orbitals that would open a gap can be missed."]}, "run_times": {"this_property": ["Our DFT code, r²SCAN+U single point with density of states (40 atoms, 5×5×5 k-mesh, 9×9×9 k-mesh for the density of states, spin-polarised): 87 s on 16 vCPUs (Intel Xeon)."]}}